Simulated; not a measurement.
{"formula": "Cu3Au", "space_group": "Pm-3m", "property": "dilute substitutional solute", "of": {"solute": "Ca"}, "method": {"name": "r²SCAN supercell, relaxed in a fixed cell and corrected for its strain", "program": "dft", "known_error": "In pure non-magnetic metals, plain r²SCAN missed 22 measured heats of solution by 0.13 eV on average and up to 0.5, 32 changes of volume by 0.6 Å³ and up to 3.8, with transition metals' the worst, and 18 bindings with a vacancy by 0.07 eV and up to 0.2, and all three heats at saturation were 0.3 to 0.7 eV too high; no compound was checked."}, "notes": ["One atom of Ca took the place of one of Cu or Au in a supercell of 64 atoms that repeats every 10.6 Å, and the atoms were relaxed in the fixed cell. Each of two unlike sites was calculated.", "The values leave out spin–orbit coupling."], "caution": "Some of these results are doubtful; see the notes after them.", "structure": {"cell": {"a": 3.734}, "sites": [["Cu", "3c", 0, 0.5, 0.5], ["Au", "1a", 0, 0, 0]], "relaxed_in": "r²SCAN", "starting_structure": "a measured one from the Crystallography Open Database"}, "values": {"replaces": "Cu", "heat_of_solution_from_its_element_eV": 0.29, "chemical_potential_of_the_replaced_atom_for_that_heat_from_its_element_eV": -0.03, "heat_of_solution_at_saturation_eV": 2.3, "change_of_volume_Å3_per_solute_atom": 14.1}, "ground_state": {"method": "r²SCAN", "program": "dft", "energy_above_hull_meV_per_atom": 0, "magnetic_order": "none"}, "notes_on_the_results": {"notes": ["Its heat of solution on Cu is 0.29 eV, counted from fcc Ca (space group Fm-3m). That is for the growth of the host that favours the solute most, with a chemical potential, counted from the element at 0 K, of −0.03 eV for Cu, in equilibrium with solid CuAu from the Materials Project. The heat would be 1.00 eV on Au, in the growth that favours each. So those differences needn't be site preferences. The Ca prefers the site of Cu to that of Au by 0.80 eV where the host is grown poorest in Cu, and the site of Cu to that of Au by 0.69 eV where it is poorest in Au. At saturation the heat on Cu is 2.30 eV, with chemical potentials, counted from the elements at 0 K, of −1.99 eV for Ca and 0.00 eV for Cu, in equilibrium with elemental Cu and solid Ca₂Au₇ (structure by analogy). That heat depends on how stable solid Ca₂Au₇ really is, for which only a predicted structure was used. The higher the heat at saturation, the less dissolves.", "With the Ca on Cu, relaxing moves the nearest atoms: 8 Cu by 0.13 Å outwards; 4 Au by 0.10 Å outwards. The Ca stays on the site, and as nearest neighbours has 4 Au at 2.74 Å and 8 Cu at 2.77 Å. By the cell's stress and the host's bulk modulus, each atom of Ca would swell the crystal by 14.1 Å³, or 109% of a mean atom's volume. For the fixed cell's strain, 0.08 eV has been taken off its energy there. For a large misfit, larger cells changed the heats by up to 0.2 eV in our three tests, and may change them by more. This state has no moments, and no run started with one on the solute.", "On Au the Ca would change the volume by +8.3 Å³, and has 12 Cu at 2.71 Å.", "No site between the atoms was calculated. Each cell was relaxed again after the Ca had been pushed 0.3 Å off its place, so that no symmetry could hold it. That gained no more than 0.02 eV. A lower form may still have been missed. Zero-point motion and the entropy of vibrations are left out."]}, "run_times": {"this_property": ["Choice of a supercell: 2 s on 16 vCPUs (Intel Xeon).", "r²SCAN single point, 3 runs (4 atoms, 3,456 k-points): 9 s each on 4 vCPUs (AMD EPYC), summing to 27 s.", "r²SCAN single point, 4 runs (64 atoms): from 30 s (3×3×3 k-mesh, spin-polarised) to 86 s (6×6×6 k-mesh) on 16 vCPUs (AMD EPYC), summing to 3.9 min.", "r²SCAN relaxation in a fixed cell, 6 runs (64 atoms, 3×3×3 k-mesh): from 14 s to 2.9 min (both of those: 4 steps) on 16 vCPUs (AMD EPYC), summing to 7.4 min.", "Together these used 3.1 vCPU-hours.", "Its runs, timed or not, include those on the perfect crystal, but not any shared ones behind its elements' energies and its competing phases."]}}